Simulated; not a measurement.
{"formula": "ScZrS3", "space_group": "P2_1/m", "property": "plasma frequency and Fermi velocity", "method": {"name": "r²SCAN", "program": "The DFT code and BoltzTraP2 26.3.1", "known_error": "In our tests on 28 metals, its plasma frequencies missed the measured ones by 13% in the median and were mostly too high, most of all in the magnets Fe and FeSn, at 1.7 and 2.6 times the measured."}, "notes": ["BoltzTraP2 interpolated the bands from 684 irreducible k-points. The sums over the Fermi surface are at 300 K, without spin–orbit coupling. The plasma frequency is Drude's, unscreened. All electrons are taken to have one mean free path λ, which isn't calculated. Correlations that make electrons heavier are left out."], "values": {"plasma_frequency_eV": 2.5, "rms_fermi_velocity_1e5_m_per_s": 2.94, "resistivity_times_mean_free_path_1e-16_ohm_m2": 24.4, "lowest_plasma_frequency_eV": 1.13, "highest_plasma_frequency_eV": 3.61, "resistivity_times_mean_free_path_along_best_axis_1e-16_ohm_m2": 12.5, "resistivity_times_mean_free_path_along_worst_axis_1e-16_ohm_m2": 94.0}, "structure": {"cell": {"a": 6.466, "b": 3.659, "c": 9.251, "beta": 102.42}, "sites": [["Sc", "2e", 0.2311, 0.25, 0.4809], ["Zr", "2e", 0.3646, 0.25, 0.8471], ["S", "2e", 0.5478, 0.25, 0.3434], ["S", "2e", 0.7428, 0.25, 0.9926], ["S", "2e", 0.9867, 0.25, 0.6685]], "relaxed_in": "r²SCAN", "starting_structure": "a calculated one from the Alexandria database"}, "ground_state": {"method": "r²SCAN", "program": "dft", "energy_above_hull_meV_per_atom": 70, "magnetic_order": "none"}, "notes_on_the_results": {"notes": ["The plasma frequency is 3.61 eV along b, 2.10 at 6° from the normal to the bc plane and 1.13 at 6° from c, with a root mean square of 2.50. On their own k-mesh, these sums have 0.59 states per eV and atom at the Fermi level.", "The resistivity times λ is 12.5 × 10⁻¹⁶ Ω m² along b, 31.3 at 5° from a and 94.0 at 5° from the normal to the ab plane, with a harmonic mean of 24.4."]}, "run_times": {"this_property": ["r²SCAN single point with band energies, 5 runs (10 atoms, 216 k-points): from 9 s (bands at 104 k-points) to 21 s (bands at 684 k-points) on 16 vCPUs (AMD EPYC), summing to 68 s.", "BoltzTraP2, band interpolation and Boltzmann transport, 3 runs (10 atoms, 4 bands): from 2 s (684 irreducible k-points) to 4 s (104 irreducible k-points) on 4 vCPUs (AMD EPYC), summing to 9 s.", "Together these used 19 vCPU-minutes."]}}